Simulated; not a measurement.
{"formula": "Sr6MnO8", "space_group": "Fm-3m", "property": "effective masses", "method": {"name": "r²SCAN+U without spin–orbit coupling or phonons, as the bare bands' conductivity masses, averaged over each edge's carriers at 300 K", "program": "The DFT code and BoltzTraP2 26.3.1", "known_error": "We have no test on magnets, whose masses depend strongly on the functional and the U."}, "notes": ["The distance to the next band is the least at one k-point, among the states within 0.1 eV of the edge.", "The masses are averaged over magnetic domains.", "The moments are held in their order, which a real crystal may have lost at 300 K. Another order, even of nearly the same energy, can halve or double a heavy mass.", "These masses can depend strongly on the U, and with the same U two codes differed by a quarter in one of our tests. Real carriers in such a crystal may hop as small polarons, which are left out.", "The remaining notes are on the crystal's structure and ground state.", "In our tests on oxides, the gap in r²SCAN with a U missed measured ones by 0.5 eV on average, and was about as often too wide as too narrow.", "r²SCAN+U can choose the wrong magnetic order, or give one to a crystal that really has none."], "values": {"electron_mass_mₑ": 1.5, "electron_density_of_states_mass_mₑ": 1.6, "effective_density_of_conduction_states_at_300_K_per_cm3": 4.9e+19, "distance_to_the_next_conduction_band_of_its_spin_eV": 0.2, "hole_mass_mₑ": 1.7, "hole_density_of_states_mass_mₑ": 3.2, "effective_density_of_valence_states_at_300_K_per_cm3": 1.4e+20, "distance_to_the_next_valence_band_of_its_spin_eV": 0.0}, "structure": {"cell": {"a": 9.996}, "sites": [["Sr", "24d", 0, 0.25, 0.25], ["Mn", "4a", 0, 0, 0], ["O", "8c", 0.25, 0.25, 0.25], ["O", "24e", 0.201, 0, 0]], "relaxed_in": "r²SCAN+U (U = 1.7 eV on Mn)", "starting_structure": "a guess, made by putting other elements into another crystal's structure, and relaxing or resizing it with learned potentials"}, "ground_state": {"method": "r²SCAN+U", "program": "dft", "energy_above_hull_meV_per_atom": 98, "magnetic_order": "antiferromagnetic"}, "notes_on_the_results": {"notes": ["The magnetic cell is twice as large as the crystal's primitive cell. That folds the bands, so the next band can be the same one, brought from another wavevector.", "The remaining notes are on the crystal's structure and ground state.", "The spins lie 7.1 Å or more apart and hardly couple, so they would be paramagnetic at all but the lowest temperatures."]}, "run_times": {"this_property": ["r²SCAN+U single point with band energies, 5 runs (30 atoms, 108 k-points, spin-polarised): from 27 s (bands at 20 k-points) to 1.8 min (bands at 320 k-points) on 16 vCPUs (AMD EPYC), summing to 6.3 min.", "BoltzTraP2, band interpolation and Boltzmann transport (30 atoms, 28 bands, 308 irreducible k-points): 6 s on 4 vCPUs (AMD EPYC).", "Together these used 1.7 vCPU-hours."]}}